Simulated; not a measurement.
{"formula": "NaBrO2·3H2O", "space_group": "P-1", "property": "relaxed structure and formation energy", "method": {"name": "r²SCAN+rVV10", "program": "dft", "known_error": "On molecular and organic crystals with hydrogen in our tests, none with a Hubbard U, it put 14 formation energies 0.1 eV per atom below their measured enthalpies, and made volumes 5% too small, on average. Its competing phases and elements may have used one too. Put on one zero, their energies agreed within 0.13 meV per atom in nine of ten, but about one magnetic run in fifty ended in another state."}, "notes": ["The hull is built from a list of measured and predicted phases of these elements, in the same method. Most of those were relaxed by a learned potential and then loosely by DFT, which in a few left the potential's cell as it was.", "The formation energy leaves out zero-point energy, which matters with so much hydrogen.", "A label such as H1 counts that element's sites, in the structure's order.", "The formation energy is relative to bcc Na, H₂ molecules, solid Br₂ and O₂ molecules.", "Our list of phases has no other structure of this formula, so none was compared.", "The gap in r²SCAN+rVV10 is typically 20 to 30% too narrow, by our tests."], "structure": {"cell": {"a": 5.262, "b": 6.392, "c": 8.77, "alpha": 72.18, "beta": 86.57, "gamma": 69.93}, "sites": [["Na", "2i", 0.2313, 0.0455, 0.0993], ["H", "2i", 0.0929, 0.9233, 0.6491], ["H", "2i", 0.1197, 0.8264, 0.4326], ["H", "2i", 0.2009, 0.1712, 0.7613], ["H", "2i", 0.2412, 0.5947, 0.0635], ["H", "2i", 0.3036, 0.3721, 0.7611], ["H", "2i", 0.3646, 0.7283, 0.9167], ["Br", "2i", 0.3728, 0.3376, 0.3804], ["O", "2i", 0.0097, 0.9259, 0.3336], ["O", "2i", 0.2181, 0.7523, 0.99], ["O", "2i", 0.3005, 0.6521, 0.6168], ["O", "2i", 0.3184, 0.2116, 0.8216], ["O", "2i", 0.3235, 0.3185, 0.1934]], "relaxed_in": "r²SCAN+rVV10", "before_relaxation": {"source": "a calculated one from the Materials Project", "space_group": "P-1", "cell": {"a": 5.526, "b": 6.487, "c": 9.087, "alpha": 72.63, "beta": 87.84, "gamma": 70.59}, "sites": [["Na", "2i", 0.2293, 0.0478, 0.099], ["H", "2i", 0.0928, 0.9316, 0.6513], ["H", "2i", 0.115, 0.8243, 0.427], ["H", "2i", 0.206, 0.1778, 0.7642], ["H", "2i", 0.2455, 0.5955, 0.0655], ["H", "2i", 0.3054, 0.3775, 0.7643], ["H", "2i", 0.3504, 0.7314, 0.9197], ["Br", "2i", 0.3972, 0.3272, 0.3726], ["O", "2i", 0.0084, 0.9208, 0.3298], ["O", "2i", 0.2105, 0.7523, 0.9901], ["O", "2i", 0.2868, 0.6674, 0.6168], ["O", "2i", 0.3238, 0.2169, 0.8221], ["O", "2i", 0.3421, 0.324, 0.1853]]}}, "values": {"formation_energy_eV_per_atom": -0.956, "energy_above_hull_meV_per_atom": 70, "cohesive_energy_eV_per_atom": 3.33, "band_gap_eV": 2.59, "gap_is_direct": false, "least_direct_gap_eV": 2.71, "density_g_per_cm3": 2.38, "volume_Å3_per_atom": 10.13, "magnetic_order": "none", "dimensions_of_bonding": 1, "is_polar": false, "nearest_neighbours_Å": {"H–O": 0.97, "Br–O": 1.72, "Na–O": 2.32}, "neighbours": {"Na": "6 O at 2.32 to 2.43 Å [NaO₆ octahedron, angles 79 to 100°]", "H1, H2, H3, H5 and H6": "1 O at 0.97 to 0.98 Å, facing 1 O at 1.76 to 1.84 Å (O–H···O 169 to 177°)", "H4": "1 O at 0.99 Å, facing 1 O at 1.70 Å (O–H···O 173°)", "Br": "2 O at 1.72 and 1.74 Å (105° apart)", "O1": "2 H at 0.98 Å (107° apart) and 1 Na at 2.35 Å", "O2 and O4": "2 H at 0.97 to 0.99 Å (105° apart) and 2 Na at 2.32 to 2.43 Å (Na–O–Na 84 to 92°)", "O3": "1 Br at 1.74 Å", "O5": "1 H at 1.70 Å (bonded to another atom), 1 Br at 1.72 Å and 1 Na at 2.34 Å"}, "shortest_distances_of_other_pairs_Å": {"Na–Na": 3.2}, "lowest_mixture_of_other_formulas": [{"formula": "H2O", "space_group": "R-3", "share_of_atoms": 0.692, "formation_energy_eV_per_atom": -1.067, "structure_is_from": "the Materials Project"}, {"formula": "O2", "space_group": "C2/m", "share_of_atoms": 0.154, "formation_energy_eV_per_atom": -0.068, "structure_is_from": "the Materials Project"}, {"formula": "NaBr", "space_group": "Fm-3m", "share_of_atoms": 0.154, "formation_energy_eV_per_atom": -1.8, "structure_is_from": "the Materials Project"}], "energy_above_that_mixture_meV_per_atom": 70}, "notes_on_the_results": {"notes": ["DFT reaches this structure both by itself and after a learned potential has taken the relaxation's first steps. No distortion of lower symmetry was looked for, except any that an order of spins or orbitals brings, so the crystal may be unstable against one.", "Through its 6 O, Na shares edges with 2 Na. That count leaves out Br.", "The strongest bonds, judged by their lengths, form chains, and the shortest contact between those is H–O at 1.70 Å. Between atoms other than H it is O–O at 2.69 Å.", "No moments survive from a start with parallel spins.", "The band gap is indirect, from the zone-boundary point k = (0, 0.5, 0) to the zone-boundary point k = (0.5, 0, −0.5). The least direct gap lies at a point near k = (0.52, 0.13, −0.36). Here k is in the reciprocal axes of the conventional cell."]}, "run_times": {"relaxation_and_ground_state": ["The learned potential PET-MAD, first guess at the structure, which DFT may not use (26 atoms): 14 s on 4 vCPUs (Intel Xeon).", "r²SCAN+rVV10 single point, 2 runs (26 atoms, spin-polarised): 9 s (40 k-points) and 10 s (48 k-points) on 16 vCPUs (AMD EPYC).", "r²SCAN+rVV10 relaxation, 4 runs (26 atoms): from 7 s (24 k-points, 4 steps) to 17 s (48 k-points, 10 steps) on 16 vCPUs (AMD EPYC), summing to 47 s.", "r²SCAN+rVV10 single point with band energies, 3 runs (26 atoms, 48 k-points): from 7 s (bands at 15 k-points) to 12 s (bands at 155 k-points) on 16 vCPUs (AMD EPYC), summing to 29 s.", "Together these used 26 vCPU-minutes."]}}